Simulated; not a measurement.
{"material": "Ir(111) on Sn-ended SrSnO₃(010) (orthorhombic perovskite structure)", "family": "metal films on oxides and halides", "design": {"metal": "Ir(111)", "substrate": "SrSnO3(010):Sn"}, "interface": "Ir(111) on Sn-ended SrSnO₃(010) (orthorhombic perovskite structure)", "metal_structure": "fcc", "model": "A clean film on a clean face, at 0 K. It is strained to a common cell with at least six of its atoms to a layer, and never to a smaller one or a multiple of that, even where the two lattices match, so it usually meets the face at many different sites. The work of adhesion is the work to part them, or twice the metal's surface energy if that is less. The contact angle follows from it by the Young–Dupré equation.", "method": "r²SCAN+rVV10 with PAW at 450 eV, in the DFT code. The learned potential PET-MAD searched for the face's reconstruction and the film's placing, and DFT relaxed the lowest that it found, with the ceramic's lower half held and the film's outer layers rigid. There is no dipole correction. Each material's crystal and surface energy, and an insulator's band edges, were calculated once beforehand, and aren't among this design's timed runs.", "check_against_measurements": {"summary": "The work of adhesion was compared with published wetting, mostly read at second hand (Harding 1970, Ogino 1973, Li 1992, Gladkikh 2015, and others). Nearly all is of liquid drops, whose works were divided by 0.78, the median ratio of the liquids' measured tensions to the calculated surface energies. On 46 pairs, changes were 0.73 J/m² off, against 0.84 for predicting none, but changes of substrate alone were no better than predicting none, and Fe, Co and Ni on silica came out about 1 J/m² too low. So the least change is supported only for a change of metal. A single contact angle, fitted to all pairs, does better, at 0.60. Pairs that reacted in the laboratory were left out, though some are allowed here, such as Ti on MgO. The angle was not scored, and the height and the barrier are unchecked. Three pairs that were found later, on Y₂O₃ and BaTiO₃, were missed by 0.4 to 0.6 J/m², and leave those figures nearly as they are. Only 16 of the listed crystals were compared, so the rest are unchecked, as are films of Sb, Bi and compounds.", "properties": {"work of adhesion": {"bar": "missed, with an error in a change of 0.73 J/m² where at most 0.45 was allowed, and 73% of signs right where 80% were needed", "least_change_taken_as_resolved": "0.8 J/m²"}}, "failed": {"a work of adhesion's change between two substrates": "an error in a change of 0.68 J/m², against a bar of 0.45 and 0.60 for predicting no change"}}, "warnings": ["This face's ending names its highest atoms, or an ionic crystal's highest cation, which needn't make up its whole outer plane."], "work_of_adhesion_J_per_m2": 2.13, "work_to_part_J_per_m2": 2.13, "work_to_part_before_sides_relax_J_per_m2": 3.19, "work_to_part_by_PET_MAD_J_per_m2": 1.61, "given_back_as_sides_relax_J_per_m2": {"film": 0.09, "ceramic": 0.97}, "contact_angle_degrees": 106, "metal_surface_energy_J_per_m2": 2.91, "ceramic_surface_energy_mean_of_both_faces_J_per_m2": 1.5, "first_layer_above_highest_ceramic_atom_angstrom": 2.09, "first_layer_to_nearest_ceramic_atom": {"Ir–Sr": {"least_angstrom": 4.52, "mean_angstrom": 4.83, "film_atoms": 15, "film_atoms_near_the_least": 9, "near_means_within_angstrom": 0.35}, "Ir–O": {"least_angstrom": 2.03, "mean_angstrom": 2.76, "film_atoms": 15, "film_atoms_near_the_least": 7, "near_means_within_angstrom": 0.35}, "Ir–Sn": {"least_angstrom": 2.57, "mean_angstrom": 3.05, "film_atoms": 15, "film_atoms_near_the_least": 6, "near_means_within_angstrom": 0.35}}, "in_the_top_angstrom_of_a_cell_of_the_bare_face": "4 O and 2 Sn", "area_angstrom2": 97.8, "film_principal_strains": [0.0314, -0.0075], "angle_as_laid_between_film_shortest_in_plane_bond_and_face_shortest_repeat_degrees": 15.9, "k_mesh": [3, 2, 1], "electron_barrier_with_HSE06_edges_eV": 1.41, "ceramic_HSE06_gap_on_its_mesh_eV": 3.64, "barrier_range_over_the_middle_atoms_eV": 0.34, "barrier_definition": "The bulk's HSE06 conduction edge, lined up on the electrostatic potential at the slab's middle atoms, less the slab's r²SCAN+rVV10 Fermi level. The range is the span of those atoms' line-ups. That span is between single sites of a thin, relaxed slab, and isn't the mean's error. In 173 test designs the innermost atoms alone moved the mean by at most about 0.25 eV.", "bulk_HSE06_and_r2SCAN_edges_seconds_on_16_CPUs": 79, "crystals": ["SrSnO₃ is indexed in Pnma, with a = 5.713 Å, b = 8.066 Å, c = 5.703 Å, as DFT relaxed it. It started from the Crystallography Open Database's entry 9014162, which PET-MAD relaxed first."], "structure_relaxed_by_PET_MAD": {"cell_angstrom": [[5.703, 5.713, 0.0], [-11.406, 5.713, 0.0], [0.0, 0.0, 34.269]], "elements": ["Sr", "Sr", "Sr", "Sr", "Sr", "Sr", "O", "O", "O", "O", "O", "O", "O", "O", "O", "O", "O", "O", "Sn", "Sn", "Sn", "Sn", "Sn", "Sn", "O", "O", "O", "O", "O", "O", "Sr", "Sr", "Sr", "Sr", "Sr", "Sr", "O", "O", "O", "O", "O", "O", "O", "O", "O", "O", "O", "O", "Sn", "Sn", "Sn", "Sn", "Sn", "Sn", "O", "O", "O", "O", "O", "O", "Sr", "Sr", "Sr", "Sr", "Sr", "Sr", "O", "O", "O", "O", "O", "O", "O", "O", "O", "O", "O", "O", "Sn", "Sn", "Sn", "Sn", "Sn", "Sn", "O", "O", "O", "O", "O", "O", "Sr", "Sr", "Sr", "Sr", "Sr", "Sr", "O", "O", "O", "O", "O", "O", "O", "O", "O", "O", "O", "O", "Sn", "Sn", "Sn", "Sn", "Sn", "Sn", "O", "O", "O", "O", "O", "O", "Ir", "Ir", "Ir", "Ir", "Ir", "Ir", "Ir", "Ir", "Ir", "Ir", "Ir", "Ir", "Ir", "Ir", "Ir", "Ir", "Ir", "Ir", "Ir", "Ir", "Ir", "Ir", "Ir", "Ir", "Ir", "Ir", "Ir", "Ir", "Ir", "Ir", "Ir", "Ir", "Ir", "Ir", "Ir", "Ir", "Ir", "Ir", "Ir", "Ir", "Ir", "Ir", "Ir", "Ir", "Ir", "Ir", "Ir", "Ir", "Ir", "Ir", "Ir", "Ir", "Ir", "Ir", "Ir", "Ir", "Ir", "Ir", "Ir", "Ir"], "positions_angstrom": [[-2.762, 5.908, 5.661], [-8.466, 5.908, 5.661], [2.941, 5.908, 5.661], [-5.795, 8.764, 5.661], [-0.092, 3.051, 5.661], [-5.795, 3.051, 5.661], [-2.559, 8.476, 5.5], [-8.262, 8.476, 5.5], [-2.559, 2.762, 5.5], [-5.998, 5.619, 5.5], [5.408, 5.619, 5.5], [-0.295, 5.619, 5.5], [-4.016, 10.269, 7.308], [1.687, 4.556, 7.308], [-4.016, 4.556, 7.308], [-4.541, 7.413, 7.308], [1.162, 1.699, 7.308], [1.162, 7.413, 7.308], [-2.862, 8.585, 7.51], [2.841, 2.872, 7.51], [-2.862, 2.872, 7.51], [-5.695, 5.728, 7.51], [0.008, 0.015, 7.51], [0.008, 5.728, 7.51], [-1.671, 6.908, 7.791], [-7.375, 6.908, 7.791], [-1.671, 1.195, 7.791], [-6.886, 4.052, 7.792], [-6.886, 9.765, 7.792], [-1.183, 4.052, 7.792], [-8.532, 5.556, 9.565], [2.874, 5.556, 9.565], [-2.829, 5.556, 9.565], [-0.024, 8.412, 9.565], [-5.727, 8.412, 9.565], [-0.024, 2.699, 9.565], [-3.212, 8.65, 9.552], [2.492, 2.936, 9.552], [-3.212, 2.936, 9.552], [-5.344, 5.793, 9.552], [-11.048, 5.793, 9.552], [0.359, 5.793, 9.552], [-6.934, 4.092, 11.308], [-6.934, 9.806, 11.308], [-1.231, 4.092, 11.308], [-1.621, 6.949, 11.308], [-7.324, 6.949, 11.308], [-1.621, 1.236, 11.308], [-5.703, 5.713, 11.568], [0.0, 0.0, 11.568], [0.0, 5.713, 11.568], [-2.852, 8.57, 11.568], [2.852, 2.857, 11.568], [-2.852, 2.857, 11.568], [-4.467, 7.33, 11.854], [1.236, 1.616, 11.854], [1.236, 7.33, 11.854], [-4.088, 10.186, 11.854], [1.615, 4.473, 11.854], [-4.088, 4.473, 11.854], [-2.856, 5.841, 13.571], [-8.586, 5.87, 13.596], [2.816, 5.84, 13.626], [-5.667, 8.706, 13.602], [0.015, 3.012, 13.593], [-5.686, 3.004, 13.577], [-2.561, 8.476, 13.595], [-8.211, 8.556, 13.614], [-2.496, 2.836, 13.607], [-6.018, 5.71, 13.592], [5.354, 5.617, 13.61], [-0.332, 5.605, 13.614], [-4.087, 10.162, 15.42], [1.584, 4.457, 15.592], [-4.066, 4.542, 15.414], [-4.497, 7.355, 15.659], [1.23, 1.63, 15.33], [1.267, 7.306, 15.287], [-2.814, 8.599, 15.629], [2.871, 2.827, 15.65], [-2.869, 2.872, 15.636], [-5.741, 5.695, 15.622], [0.01, 0.017, 15.637], [-0.039, 5.769, 15.654], [-1.722, 6.913, 15.772], [-7.345, 6.88, 15.787], [-1.599, 1.269, 15.844], [-6.833, 3.993, 15.711], [-6.959, 9.83, 15.878], [-1.258, 4.127, 15.923], [-8.456, 5.689, 17.8], [2.76, 5.743, 17.56], [-2.942, 5.623, 17.482], [-0.119, 8.615, 17.804], [-5.644, 8.616, 17.555], [0.093, 2.769, 17.526], [-2.771, 8.853, 17.788], [2.715, 2.454, 17.694], [-3.367, 2.912, 17.666], [-5.809, 5.478, 17.794], [-10.925, 5.706, 17.676], [0.142, 6.176, 17.682], [-7.148, 4.304, 20.081], [-7.066, 9.922, 19.091], [-1.556, 4.422, 19.093], [-1.097, 7.313, 20.023], [-7.441, 7.013, 20.027], [-1.435, 1.448, 18.923], [-5.616, 5.772, 19.787], [-11.581, 5.768, 19.639], [0.019, 5.578, 19.644], [-2.934, 8.515, 19.782], [2.792, 3.014, 19.665], [-2.707, 2.827, 19.626], [-4.25, 7.122, 19.09], [1.072, 1.757, 20.09], [1.769, 6.805, 20.098], [-4.167, 10.322, 20.069], [1.383, 4.272, 19.012], [-4.438, 3.934, 20.069], [-3.353, 8.068, 22.296], [-1.446, 10.011, 22.157], [-4.096, 10.7, 22.147], [-6.748, 11.495, 22.204], [-9.442, 12.306, 22.12], [-0.744, 7.34, 22.133], [0.493, 11.921, 22.299], [-2.135, 12.661, 22.137], [-4.858, 13.425, 22.11], [-7.519, 14.215, 22.183], [1.221, 9.302, 22.148], [-5.99, 8.848, 22.269], [-8.628, 9.603, 22.214], [-5.647, 16.09, 22.191], [3.127, 11.144, 22.268], [-2.185, 6.954, 24.418], [-0.298, 8.858, 24.32], [-2.952, 9.637, 24.381], [-5.626, 10.406, 24.39], [-8.332, 11.194, 24.383], [-10.947, 11.923, 24.329], [1.604, 10.749, 24.418], [-1.076, 11.517, 24.382], [-3.711, 12.279, 24.296], [-6.363, 13.045, 24.359], [-9.058, 13.812, 24.331], [-4.881, 7.736, 24.454], [-1.839, 14.197, 24.391], [-4.478, 14.931, 24.36], [-7.136, 15.709, 24.416], [-1.078, 5.83, 26.556], [0.823, 7.735, 26.556], [-1.839, 8.497, 26.556], [-4.5, 9.258, 26.556], [-7.162, 10.02, 26.556], [-9.823, 10.782, 26.556], [2.724, 9.639, 26.556], [0.062, 10.401, 26.556], [-2.599, 11.163, 26.556], [-5.261, 11.925, 26.556], [-7.922, 12.686, 26.556], [1.963, 12.306, 26.556], [-0.698, 13.067, 26.556], [-3.36, 13.829, 26.556], [-6.021, 14.591, 26.556], [-3.36, 8.116, 28.769], [-1.459, 10.02, 28.769], [-4.12, 10.782, 28.769], [-6.782, 11.544, 28.769], [-9.443, 12.306, 28.769], [-0.698, 7.354, 28.769], [0.442, 11.925, 28.769], [-2.219, 12.686, 28.769], [-4.881, 13.448, 28.769], [-7.542, 14.21, 28.769], [1.203, 9.258, 28.769], [-6.021, 8.878, 28.769], [-8.683, 9.639, 28.769], [-5.641, 16.114, 28.769], [3.104, 11.163, 28.769]]}, "structure_relaxed_by_DFT": {"cell_angstrom": [[5.703, 5.713, 0.0], [-11.406, 5.713, 0.0], [0.0, 0.0, 34.269]], "elements": ["Sr", "Sr", "Sr", "Sr", "Sr", "Sr", "O", "O", "O", "O", "O", "O", "O", "O", "O", "O", "O", "O", "Sn", "Sn", "Sn", "Sn", "Sn", "Sn", "O", "O", "O", "O", "O", "O", "Sr", "Sr", "Sr", "Sr", "Sr", "Sr", "O", "O", "O", "O", "O", "O", "O", "O", "O", "O", "O", "O", "Sn", "Sn", "Sn", "Sn", "Sn", "Sn", "O", "O", "O", "O", "O", "O", "Sr", "Sr", "Sr", "Sr", "Sr", "Sr", "O", "O", "O", "O", "O", "O", "O", "O", "O", "O", "O", "O", "Sn", "Sn", "Sn", "Sn", "Sn", "Sn", "O", "O", "O", "O", "O", "O", "Sr", "Sr", "Sr", "Sr", "Sr", "Sr", "O", "O", "O", "O", "O", "O", "O", "O", "O", "O", "O", "O", "Sn", "Sn", "Sn", "Sn", "Sn", "Sn", "O", "O", "O", "O", "O", "O", "Ir", "Ir", "Ir", "Ir", "Ir", "Ir", "Ir", "Ir", "Ir", "Ir", "Ir", "Ir", "Ir", "Ir", "Ir", "Ir", "Ir", "Ir", "Ir", "Ir", "Ir", "Ir", "Ir", "Ir", "Ir", "Ir", "Ir", "Ir", "Ir", "Ir", "Ir", "Ir", "Ir", "Ir", "Ir", "Ir", "Ir", "Ir", "Ir", "Ir", "Ir", "Ir", "Ir", "Ir", "Ir", "Ir", "Ir", "Ir", "Ir", "Ir", "Ir", "Ir", "Ir", "Ir", "Ir", "Ir", "Ir", "Ir", "Ir", "Ir"], "positions_angstrom": [[-2.762, 5.908, 5.661], [-8.466, 5.908, 5.661], [2.941, 5.908, 5.661], [-5.795, 8.764, 5.661], [-0.092, 3.051, 5.661], [-5.795, 3.051, 5.661], [-2.559, 8.476, 5.5], [-8.262, 8.476, 5.5], [-2.559, 2.762, 5.5], [-5.998, 5.619, 5.5], [5.408, 5.619, 5.5], [-0.295, 5.619, 5.5], [-4.016, 10.269, 7.308], [1.687, 4.556, 7.308], [-4.016, 4.556, 7.308], [-4.541, 7.413, 7.308], [1.162, 1.699, 7.308], [1.162, 7.413, 7.308], [-2.862, 8.585, 7.51], [2.841, 2.872, 7.51], [-2.862, 2.872, 7.51], [-5.695, 5.728, 7.51], [0.008, 0.015, 7.51], [0.008, 5.728, 7.51], [-1.671, 6.908, 7.791], [-7.375, 6.908, 7.791], [-1.671, 1.195, 7.791], [-6.886, 4.052, 7.792], [-6.886, 9.765, 7.792], [-1.183, 4.052, 7.792], [-8.532, 5.556, 9.565], [2.874, 5.556, 9.565], [-2.829, 5.556, 9.565], [-0.024, 8.412, 9.565], [-5.727, 8.412, 9.565], [-0.024, 2.699, 9.565], [-3.212, 8.65, 9.552], [2.492, 2.936, 9.552], [-3.212, 2.936, 9.552], [-5.344, 5.793, 9.552], [-11.048, 5.793, 9.552], [0.359, 5.793, 9.552], [-6.934, 4.092, 11.308], [-6.934, 9.806, 11.308], [-1.231, 4.092, 11.308], [-1.621, 6.949, 11.308], [-7.324, 6.949, 11.308], [-1.621, 1.236, 11.308], [-5.703, 5.713, 11.568], [0.0, 0.0, 11.568], [0.0, 5.713, 11.568], [-2.852, 8.57, 11.568], [2.852, 2.857, 11.568], [-2.852, 2.857, 11.568], [-4.467, 7.33, 11.854], [1.236, 1.616, 11.854], [1.236, 7.33, 11.854], [-4.088, 10.186, 11.854], [1.615, 4.473, 11.854], [-4.088, 4.473, 11.854], [-2.858, 5.843, 13.56], [-8.581, 5.866, 13.583], [2.822, 5.834, 13.612], [-5.666, 8.7, 13.595], [0.009, 3.004, 13.584], [-5.688, 2.997, 13.563], [-2.555, 8.473, 13.588], [-8.204, 8.556, 13.606], [-2.497, 2.839, 13.598], [-6.016, 5.705, 13.586], [5.352, 5.616, 13.6], [-0.337, 5.61, 13.604], [-4.093, 10.149, 15.378], [1.575, 4.444, 15.565], [-4.064, 4.541, 15.396], [-4.491, 7.349, 15.64], [1.242, 1.62, 15.299], [1.28, 7.292, 15.264], [-2.815, 8.599, 15.616], [2.873, 2.826, 15.63], [-2.867, 2.872, 15.616], [-5.736, 5.69, 15.609], [0.016, 0.012, 15.619], [-0.039, 5.768, 15.632], [-1.721, 6.914, 15.755], [-7.336, 6.881, 15.769], [-1.583, 1.277, 15.817], [-6.83, 3.987, 15.689], [-6.963, 9.832, 15.861], [-1.261, 4.129, 15.898], [-8.452, 5.692, 17.8], [2.753, 5.755, 17.521], [-2.928, 5.617, 17.463], [-0.117, 8.605, 17.79], [-5.665, 8.588, 17.544], [0.098, 2.757, 17.489], [-2.772, 8.856, 17.748], [2.718, 2.44, 17.656], [-3.374, 2.899, 17.625], [-5.801, 5.472, 17.753], [-10.906, 5.714, 17.635], [0.142, 6.179, 17.644], [-7.148, 4.302, 20.054], [-7.073, 9.933, 19.026], [-1.537, 4.395, 19.038], [-1.084, 7.3, 19.987], [-7.442, 7.022, 19.986], [-1.435, 1.439, 18.862], [-5.607, 5.761, 19.754], [-11.587, 5.768, 19.602], [0.027, 5.558, 19.609], [-2.928, 8.504, 19.747], [2.792, 3.03, 19.63], [-2.694, 2.813, 19.592], [-4.241, 7.111, 19.049], [1.062, 1.767, 20.058], [1.778, 6.79, 20.062], [-4.175, 10.321, 20.031], [1.388, 4.27, 18.94], [-4.427, 3.916, 20.024], [-3.347, 8.073, 22.251], [-1.442, 10.012, 22.13], [-4.102, 10.695, 22.104], [-6.746, 11.499, 22.168], [-9.411, 12.287, 22.073], [-0.733, 7.34, 22.093], [0.493, 11.922, 22.252], [-2.124, 12.674, 22.092], [-4.872, 13.441, 22.066], [-7.508, 14.214, 22.148], [1.226, 9.303, 22.106], [-5.992, 8.855, 22.219], [-8.628, 9.608, 22.177], [-5.639, 16.088, 22.156], [3.13, 11.144, 22.217], [-2.181, 6.943, 24.35], [-0.308, 8.864, 24.251], [-2.962, 9.648, 24.318], [-5.62, 10.398, 24.322], [-8.344, 11.204, 24.31], [-10.952, 11.932, 24.271], [1.614, 10.743, 24.349], [-1.083, 11.528, 24.317], [-3.733, 12.296, 24.23], [-6.367, 13.047, 24.303], [-9.068, 13.816, 24.272], [-4.9, 7.755, 24.383], [-1.835, 14.186, 24.323], [-4.477, 14.935, 24.304], [-7.158, 15.728, 24.346], [-1.082, 5.84, 26.494], [0.819, 7.744, 26.494], [-1.843, 8.506, 26.494], [-4.504, 9.268, 26.494], [-7.166, 10.03, 26.494], [-9.827, 10.791, 26.494], [2.72, 9.649, 26.494], [0.058, 10.41, 26.494], [-2.603, 11.172, 26.494], [-5.264, 11.934, 26.494], [-7.926, 12.696, 26.494], [1.96, 12.315, 26.494], [-0.702, 13.077, 26.494], [-3.363, 13.838, 26.494], [-6.025, 14.6, 26.494], [-3.364, 8.125, 28.707], [-1.462, 10.03, 28.707], [-4.124, 10.791, 28.707], [-6.785, 11.553, 28.707], [-9.447, 12.315, 28.707], [-0.702, 7.363, 28.707], [0.439, 11.934, 28.707], [-2.223, 12.696, 28.707], [-4.884, 13.458, 28.707], [-7.546, 14.219, 28.707], [1.199, 9.268, 28.707], [-6.025, 8.887, 28.707], [-8.686, 9.649, 28.707], [-5.645, 16.124, 28.707], [3.1, 11.172, 28.707]]}, "run_times": ["search of a film's placings with PET-MAD (180 atoms): 116 s on 16 vCPUs (Intel Xeon).", "r²SCAN+rVV10 relaxation of a slab, 5 runs (60 to 180 atoms): 31 to 1,008 s each on 16 vCPUs (AMD EPYC).", "r²SCAN+rVV10 levels of a slab (180 atoms): 132 s on 16 vCPUs (AMD EPYC)."]}